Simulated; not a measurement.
{"title": "Co-reactant's ligand exchange, on β-Si₃N₄(0001) with 6.0 NH₂ and 6.0 NH per nm²: first Si₂Cl₆ binds at N–H and loses Cl as HCl; then NH₃ replaces the grafted group's Cl with NH₂, releasing HCl (twice); and in this step NH₃ replaces the grafted group's SiCl₃ with NH₂, releasing SiHCl₃", "sort": "co-reactant's ligand exchange", "process": "Steps of this sort occur in a co-reactant's half-cycle of atomic layer deposition. These molecules and this surface are one of many combinations that were calculated for comparison, and need not be a working process.", "equation": "N–Si(SiCl₃)(NH₂)₂* + NH₃ → N–Si(NH₂)₃* + SiHCl₃", "notation": "A star marks what is bound to the surface. The atoms before a grafted atom count the surface's hydrogens that its ligands have taken, and it may be bonded to more. SiCl₃ is trichlorosilyl.", "surface": "β-Si₃N₄(0001) with 6.0 NH₂ and 6.0 NH per nm², carrying the product of N–H* + Si₂Cl₆ → N–Si(SiCl₃)Cl₂* + HCl, and then of N–Si(SiCl₃)Cl₂* + NH₃ → N–Si(SiCl₃)Cl(NH₂)* + HCl, and then of N–Si(SiCl₃)Cl(NH₂)* + NH₃ → N–Si(SiCl₃)(NH₂)₂* + HCl. Its Si atom is bonded to one NH of the face's own", "molecules": ["Si₂Cl₆, hexachlorodisilane (HCDS)", "NH₃, ammonia", "SiHCl₃, trichlorosilane (TCS)"], "method": {"slab": "The slab was cut from the bulk crystal, with five atomic planes. Its lowest layers are held at the bulk's places, and their cut bonds are capped with H. Its top was annealed with the learned potential PET-MAD-S 1.6, and r²SCAN+rVV10 then chose among several forms. The cell has r²SCAN+rVV10's own lattice constants. The crystal's own narrow channels run straight through the slab, to its held back. For this record DFT relaxed all but the 60 held atoms of the slab's 169 (Si₄₇N₇₁H₄₈Cl₃), in a periodic cell of 13.16 by 13.16 Å at 120° (1.50 nm²) that is 27.5 Å high. Any DFT that went into making the slab beforehand, as for its lattice constants, was done in our DFT code, another plane-wave PAW code.", "dft": "Plane-wave PAW DFT in VASP 6.6.1, with a cutoff of 500 eV, the Γ point alone, Gaussian smearing of 0.01 eV and a dipole correction. Each gas is one molecule in a box, at the same cutoff. The PAW datasets are VASP's Cl_h, H_GW, N_GW_new and Si, whose projectors are applied in real space on slabs. Structures were converged on r²SCAN+rVV10's own forces, to 0.03 eV/Å unless a doubt says otherwise, by our optimiser, in which a learned potential only chooses the next point. Each energy is then a single point from a fresh start, with its total moment held at a whole number. Where a closed shell on a slab had orbitals that polarise easily, or a narrow gap, a start with opposed moments was tried too, and a triplet if that won, if the gap was narrow or, in r²SCAN+rVV10, if one atom had filled and empty levels close together. A molecule with a small gap was tried at other total moments. Other methods began from r²SCAN+rVV10's moments, and on a slab kept an open shell's total. The lowest state is given, and that search can miss a lower one. The values in HSE06-D3(BJ), rev-vdW-DF2 and RPBE are such single points on r²SCAN+rVV10's structures, and not those methods' own minima or saddles. RPBE has no dispersion term, so can put a state that dispersion binds, as it does a large adsorbed molecule, far too high. Short launches in RPBE start each run, seed its spins, and print the charges of r²SCAN+rVV10's orbitals, which they then hold still. Their energies and forces, of which VASP can warn, aren't used.", "search": "Paths were searched with the potential PET-MAD (PET-MAD-S 1.6, learned from r²SCAN without spin), with D3(BJ) added. From 3 choices of reacting atoms it relaxed 195 poses with the bonds half made, tried to climb from 32 of them to saddles, and drove the bonds from 20 other starts, and found 23 paths, repeats included. The choices were of these sorts: at the grafted Si, with the molecule's hydrogen going straight to the SiCl₃; at the grafted Si, with the molecule's proton passed on by an NH₂ bonded to one Si; at the grafted Si, with the molecule's proton passed on by an NH bonded to two Si. A second learned potential made 151 further searches for saddles and relaxed 200 poses of the adsorbed gas. 7 of the lowest paths were then tried in DFT. The record gives one that runs downhill from the gas if there is one, and otherwise the lowest, preferring those without side reactions. Each saddle has a negative curvature in DFT, and was followed down on both sides. A lower path, or another reaction altogether, may exist. Any barrier between the gas and the path's start wasn't searched for in DFT.", "clusters": "A value “on a cluster” is the slab's in HSE06-D3(BJ), plus the named method's less HSE06-D3(BJ)'s on H9Cl3N4Si2, which is cut from each structure around the reacting atoms, with H on its 1 cut bonds. A gas is its own cluster. Those runs are PySCF's, all-electron and scalar-relativistic (X2C), with density fitting and no counterpoise correction. The functionals are in x2c-TZVPPall with added diffuse functions, and the VV10 and rVV10 terms are evaluated on densities that were converged without them. CCSD(T) is on restricted Hartree–Fock orbitals in x2c-TZVPPall, with a frozen core, and without the empty natural orbitals that MP2 and HSE06 hardly fill. MP2 adds those orbitals and the step to x2c-QZVPPall with diffuse functions, without extrapolating. Whatever the cluster leaves out, such as most of a molecule's binding by dispersion, stays the hybrid's. As a test of the cut, the change from r²SCAN+rVV10 to HSE06-D3(BJ) in the barrier differs by 0.03 eV between cluster and slab, or 4% of that value. In six other cases, ωB97M-V's values on a cluster lay a mean 0.07 eV (6%) from its values on the whole slab in our DFT code, mostly binding more, and 0.19 eV (25%) for one adsorption.", "zero_point_terms": "They are harmonic, from the vibrations of 17 atoms at and around the reacting bonds, with all the others held. Each is for r²SCAN+rVV10's own states, and needn't suit a method whose value is between others. DFT's are from central differences of 0.03 Å, which soften the turning of an X–H, so that a free H₂'s or HF's reads up to about 200i cm⁻¹. "}, "known_errors": ["This sort of step missed our check against measurements. Against 4 measured apparent activation energies, of silanes with silica's OH and of water with Al–CH₃, with zero-point terms added, r²SCAN+rVV10 was off by 0.27 eV on average (31% of their mean size), and too low in 2. On the same structures the error was 0.26 eV (30%) in HSE06-D3(BJ), 0.28 eV (33%) in rev-vdW-DF2, 0.48 eV (56%) in RPBE. Of 5 differences over 0.3 eV between those cases, r²SCAN+rVV10 had the right sign in 3, and was off by 0.45 eV (55%) on average. One reference was measured in supercritical CO₂, and one is our slope through two measured rates. No barrier of a metal precursor, or on a nitride, was checked. As a rough test of energies, one molecule's ligand exchanges in r²SCAN+rVV10 released this share of a whole cycle's measured heat, which includes the film's condensation: 72% for Al₂O₃. These checks, and any counts of repeated searches, are from calculations in our DFT code, another code. On our DFT code's structures for 81 cases, VASP's barriers and energies differed from that code's by a mean 0.016 eV in r²SCAN+rVV10 (1.4% of their mean size), by 0.009 eV or less in HSE06-D3(BJ) and RPBE (under 1%), and by 0.031 eV in rev-vdW-DF2 (3%). In the 38 quickest of 64 cases that were repeated whole, r²SCAN+rVV10's values differed by a median 0.013 eV (1%). But three of those searches ended with another path or site, and had values up to fourfold, or 1.5 eV, apart.", "In 97 random steps of this kind, searched with one potential, a second search with twice the tries found a path more than 0.1 eV lower, or one with no barrier, in 16, where barriers averaged 0.9 eV. Three slower ones hadn't ended, and neither search can find a mechanism that wasn't among its routes.", "In our DFT code, a finer k-mesh moved barriers and reaction energies by under 0.01 eV on average (under 1%), and by 0.17 eV at most.", "Energies are electronic ones, extrapolated to no smearing, with no zero-point, thermal or entropy terms and no spin–orbit coupling. They hold for this slab and coverage, and the slab's size wasn't varied for this case."], "reacting_bonds": {"site_and_mechanism": "at the grafted Si, with the molecule's hydrogen going straight to the SiCl₃", "bonds_to_form": ["H171–Si161", "Si159–N170"], "bonds_to_break": ["N170–H171", "Si159–Si161"]}, "outcome": "Two saddles were found on the path.", "values": [{"quantity": "barrier", "definition": "The energy of saddle 1 less that of the adsorbed complex. It's the path's largest rise from a minimum to a later saddle. The path itself starts 0.15 eV above the latter, and no barrier between those two was calculated.", "eV": {"r²SCAN+rVV10": 0.66, "CCSD(T) on a cluster": 0.78, "HSE06-D3(BJ)": 0.69, "rev-vdW-DF2": 0.58, "RPBE": 0.87, "ωB97M-V on a cluster": 0.63}, "agreement": "The slab's 3 methods with dispersion span 0.11 eV, or 17% of r²SCAN+rVV10's value.", "zero_point_term_to_add_eV": {"r²SCAN+rVV10": 0.07}}, {"quantity": "saddle's energy from the gas", "definition": "The energy of saddle 1 less that of the reactants apart. It's negative where the saddle lies below the gas's level.", "eV": {"r²SCAN+rVV10": 0.23, "CCSD(T) on a cluster": 0.4, "HSE06-D3(BJ)": 0.26, "rev-vdW-DF2": 0.17, "RPBE": 0.81, "ωB97M-V on a cluster": 0.24}, "agreement": "The slab's 3 methods with dispersion agree on the sign, and span 0.09 eV, or 39% of r²SCAN+rVV10's value. RPBE, without dispersion, has the same sign as r²SCAN+rVV10.", "zero_point_term_to_add_eV": {"r²SCAN+rVV10": 0.14}}, {"quantity": "reverse barrier", "definition": "The energy of saddle 1 less that of the path's end. It's the largest such rise on the way back from the path's end.", "eV": {"r²SCAN+rVV10": 1.2, "CCSD(T) on a cluster": 1.37, "HSE06-D3(BJ)": 1.13, "rev-vdW-DF2": 0.99, "RPBE": 0.92, "ωB97M-V on a cluster": 1.28}, "agreement": "The slab's 3 methods with dispersion span 0.21 eV, or 17% of r²SCAN+rVV10's value.", "zero_point_term_to_add_eV": {"r²SCAN+rVV10": 0.06}}, {"quantity": "largest rise", "definition": "Each method's own largest rise from one state to a later one, between the reactants and the products, among the states that it calculated. In r²SCAN+rVV10 it's from the adsorbed complex to saddle 1.", "eV": {"r²SCAN+rVV10": 0.66, "CCSD(T) on a cluster": 0.78, "HSE06-D3(BJ)": 0.72, "rev-vdW-DF2": 0.6, "RPBE": 0.87, "ωB97M-V on a cluster": 0.68}, "agreement": "The slab's 3 methods with dispersion span 0.12 eV, or 18% of r²SCAN+rVV10's value.", "zero_point_term_to_add_eV": {"r²SCAN+rVV10": 0.07}}, {"quantity": "adsorption energy", "definition": "The energy of the adsorbed complex less that of the reactants apart. It's negative where the gas binds, before it reacts. Only places near the reacting sites were searched.", "eV": {"r²SCAN+rVV10": -0.43, "CCSD(T) on a cluster": -0.38, "HSE06-D3(BJ)": -0.42, "rev-vdW-DF2": -0.4, "RPBE": -0.07, "ωB97M-V on a cluster": -0.4}, "agreement": "The slab's 3 methods with dispersion agree on the sign, and span 0.03 eV, or 7% of r²SCAN+rVV10's value. RPBE, without dispersion, has the same sign as r²SCAN+rVV10.", "zero_point_term_to_add_eV": {"r²SCAN+rVV10": 0.07}}, {"quantity": "reaction energy", "definition": "The energy of the products apart less that of the reactants apart. It's negative where the step releases energy. The surface after was relaxed from this path's end, and may not be in its lowest form.", "eV": {"r²SCAN+rVV10": -0.35, "CCSD(T) on a cluster": -0.38, "HSE06-D3(BJ)": -0.15, "rev-vdW-DF2": -0.22, "RPBE": -0.51, "ωB97M-V on a cluster": -0.37}, "agreement": "The slab's 3 methods with dispersion agree on the sign, and span 0.20 eV, or 57% of r²SCAN+rVV10's value. RPBE, without dispersion, has the same sign as r²SCAN+rVV10.", "zero_point_term_to_add_eV": {"r²SCAN+rVV10": 0.02}}, {"quantity": "reaction energy before anything leaves", "definition": "The energy of the path's end less that of the reactants apart.", "eV": {"r²SCAN+rVV10": -0.97, "CCSD(T) on a cluster": -0.97, "HSE06-D3(BJ)": -0.87, "rev-vdW-DF2": -0.82, "RPBE": -0.11, "ωB97M-V on a cluster": -1.04}, "agreement": "The slab's 3 methods with dispersion agree on the sign, and span 0.15 eV, or 15% of r²SCAN+rVV10's value. RPBE, without dispersion, has the same sign as r²SCAN+rVV10.", "zero_point_term_to_add_eV": {"r²SCAN+rVV10": 0.07}}, {"quantity": "desorption energy of what leaves", "definition": "The energy of the products apart less that of the path's end. It includes the surface's relaxation afterwards, and no barrier to it was searched for.", "eV": {"r²SCAN+rVV10": 0.62, "CCSD(T) on a cluster": 0.59, "HSE06-D3(BJ)": 0.72, "rev-vdW-DF2": 0.6, "RPBE": -0.4, "ωB97M-V on a cluster": 0.68}, "agreement": "The slab's 3 methods with dispersion agree on the sign, and span 0.12 eV, or 19% of r²SCAN+rVV10's value. RPBE, without dispersion, has the opposite sign to r²SCAN+rVV10.", "zero_point_term_to_add_eV": {"r²SCAN+rVV10": -0.06}}], "rate_constants": {"about": "log₁₀ of rates in s⁻¹ over one saddle at one site, by harmonic transition-state theory. Each takes its method's energies, and r²SCAN+rVV10's quantum vibrations of the atoms that the zero-point terms cover, with those under 50 cm⁻¹ raised to that. The spread is that of the methods with dispersion. It isn't the whole error, since tunnelling, other paths, anharmonic motion and the other atoms' entropy are left out. None is given where a barrier is too low for the theory, or from a molecule that the method binds by under 3kT. They haven't been checked against measurements, and aren't rates of growth or etching.", "tables": [{"of": "From the gas over saddle 1. It's for a free site and an ideal gas at 1 Torr, and holds while adsorbed molecules mostly desorb again. None is given where they would mostly fill the site.", "rates": [{"celsius": 100, "log10_per_second": {"r²SCAN+rVV10": -3.1, "CCSD(T) on a cluster": -5.4, "HSE06-D3(BJ)": -3.6, "rev-vdW-DF2": -2.4, "RPBE": -11.0, "ωB97M-V on a cluster": -3.3}, "spread_in_decades": 3.0}, {"celsius": 200, "log10_per_second": {"r²SCAN+rVV10": -2.2, "CCSD(T) on a cluster": -4.0, "HSE06-D3(BJ)": -2.6, "rev-vdW-DF2": -1.6, "RPBE": -8.4, "ωB97M-V on a cluster": -2.3}, "spread_in_decades": 2.4}, {"celsius": 300, "log10_per_second": {"r²SCAN+rVV10": -1.6, "CCSD(T) on a cluster": -3.1, "HSE06-D3(BJ)": -1.9, "rev-vdW-DF2": -1.1, "RPBE": -6.7, "ωB97M-V on a cluster": -1.7}, "spread_in_decades": 2.0}, {"celsius": 400, "log10_per_second": {"r²SCAN+rVV10": -1.1, "CCSD(T) on a cluster": -2.4, "HSE06-D3(BJ)": -1.4, "rev-vdW-DF2": -0.7, "RPBE": -5.5, "ωB97M-V on a cluster": -1.2}, "spread_in_decades": 1.7}]}, {"of": "From the adsorbed complex over saddle 1. The molecule can desorb instead, so this doesn't rank gases by how readily they react.", "rates": [{"celsius": 100, "log10_per_second": {"r²SCAN+rVV10": 1.5, "CCSD(T) on a cluster": -0.1, "HSE06-D3(BJ)": 1.1, "rev-vdW-DF2": 2.7, "RPBE": null, "ωB97M-V on a cluster": 1.9}, "spread_in_decades": 2.8}, {"celsius": 200, "log10_per_second": {"r²SCAN+rVV10": 3.5, "CCSD(T) on a cluster": 2.2, "HSE06-D3(BJ)": 3.2, "rev-vdW-DF2": 4.4, "RPBE": null, "ωB97M-V on a cluster": 3.8}, "spread_in_decades": 2.2}, {"celsius": 300, "log10_per_second": {"r²SCAN+rVV10": 4.8, "CCSD(T) on a cluster": 3.7, "HSE06-D3(BJ)": 4.5, "rev-vdW-DF2": 5.5, "RPBE": null, "ωB97M-V on a cluster": 5.0}, "spread_in_decades": 1.8}, {"celsius": 400, "log10_per_second": {"r²SCAN+rVV10": 5.6, "CCSD(T) on a cluster": 4.7, "HSE06-D3(BJ)": 5.4, "rev-vdW-DF2": 6.3, "RPBE": null, "ωB97M-V on a cluster": 5.8}, "spread_in_decades": 1.6}]}, {"of": "Backwards from the path's end over saddle 1. The molecule can desorb instead, so this doesn't rank gases by how readily they react.", "rates": [{"celsius": 100, "log10_per_second": {"r²SCAN+rVV10": -4.1, "CCSD(T) on a cluster": -6.4, "HSE06-D3(BJ)": -3.2, "rev-vdW-DF2": -1.4, "RPBE": null, "ωB97M-V on a cluster": -5.2}, "spread_in_decades": 5.0}, {"celsius": 200, "log10_per_second": {"r²SCAN+rVV10": -0.4, "CCSD(T) on a cluster": -2.3, "HSE06-D3(BJ)": 0.2, "rev-vdW-DF2": 1.7, "RPBE": null, "ωB97M-V on a cluster": -1.3}, "spread_in_decades": 4.0}, {"celsius": 300, "log10_per_second": {"r²SCAN+rVV10": 1.9, "CCSD(T) on a cluster": 0.4, "HSE06-D3(BJ)": 2.5, "rev-vdW-DF2": 3.7, "RPBE": null, "ωB97M-V on a cluster": 1.2}, "spread_in_decades": 3.3}, {"celsius": 400, "log10_per_second": {"r²SCAN+rVV10": 3.6, "CCSD(T) on a cluster": 2.3, "HSE06-D3(BJ)": 4.1, "rev-vdW-DF2": 5.1, "RPBE": null, "ωB97M-V on a cluster": 3.0}, "spread_in_decades": 2.8}]}]}, "notes": ["Where two minima follow each other on the path, the saddle between them wasn't located. They can differ in conformation or in bonding.", "A separate search over sites and conformers found no product of this equation alone that lies more than 0.05 eV below this path's.", "HSE06-D3(BJ)'s exact exchange is on VASP's coarser grid (PRECFOCK = Fast). "], "states": {"about": "All of these are r²SCAN+rVV10's, unless a key names another method. An atom's number is its place in the cell, and a bonded neighbour is any atom within about 1.3 times the sum of the covalent radii, which at a saddle can be a mere contact. Energies count from the surface before the step, with any arriving gas far away. An imaginary wavenumber is from DFT's curvature along a direction that the optimiser's model gave, so its size is roughly a lower limit. Stiff vibrations are the harmonic ones above 1300 cm⁻¹, of the atoms around the reacting bonds alone. A slab's gap and edges are those of the whole thin slab at its k-points, surface states and underside included, so they aren't the material's own. Where a molecule has no bound empty level, its LUMO is a state of its box. The dipole is the whole cell's, and is positive where its positive end is on top. Bader's charges are from VASP's smooth valence density, in basins that critic2 found, and in tests lay up to 0.23 e from those of our DFT code (about 6% of Si's, and 10% of H's). ", "in_order": [{"state": "the surface before the step", "is": "a minimum", "lengths_Å": {"Si159–Si161": 2.35}, "stiff_vibrations_per_cm": [1557, 1584, 3267, 3362, 3532, 3582, 3635], "bonded_neighbours_Å": {"Si159": "N134 1.71, N164 1.71, N167 1.71, Si161 2.35", "Si161": "Cl163 2.06, Cl160 2.06, Cl162 2.08, Si159 2.35"}, "bader_charges_e": {"Si159": 2.81, "Si161": 1.69}, "gap_eV": {"r²SCAN+rVV10": 3.85, "HSE06-D3(BJ)": 4.4}, "band_edges_from_the_vacuum_eV": {"r²SCAN+rVV10": {"highest_filled": -4.96, "lowest_empty": -1.11}, "HSE06-D3(BJ)": {"highest_filled": -5.59, "lowest_empty": -1.18}}, "dipole_e_Å": 0.16}, {"state": "the arriving gas", "is": "a molecule of NH₃", "lengths_Å": {"N170–H171": 1.01}, "stiff_vibrations_per_cm": [1663, 1665, 3449, 3570, 3574], "bonded_neighbours_Å": {"N170": "H172 1.01, H171 1.01, H173 1.01", "H171": "N170 1.01"}, "bader_charges_e": {"N170": -1.23, "H171": 0.41}, "homo_lumo_gap_eV": {"r²SCAN+rVV10": 6.21, "HSE06-D3(BJ)": 6.75}}, {"state": "the adsorbed complex", "is": "a minimum off the path, the lowest that was found with the gas whole, which may lie at another site", "energy_eV": -0.43, "lengths_Å": {"N170–H171": 1.02, "N170–H168": 2.07, "H172–N143": 2.16}, "bonded_neighbours_Å": {"N143": "H144 1.02, H149 1.02, Si90 1.74", "H168": "N167 1.03", "N170": "H173 1.02, H171 1.02, H172 1.02", "H171": "N170 1.02", "H172": "N170 1.02"}, "bader_charges_e": {"N143": -1.65, "H168": 0.51, "N170": -1.25, "H171": 0.42, "H172": 0.44, "sum over the atoms from the gas": 0.01}, "gap_eV": {"r²SCAN+rVV10": 3.81, "HSE06-D3(BJ)": 4.35}, "dipole_e_Å": 0.24}, {"state": "the path's start", "is": "a minimum", "energy_eV": -0.29, "lengths_Å": {"H171–Si161": 3.46, "Si159–N170": 4.07, "N170–H171": 1.02, "Si159–Si161": 2.37}}, {"state": "intermediate 1", "is": "a minimum", "energy_eV": -0.07, "lengths_Å": {"H171–Si161": 2.92, "Si159–N170": 2.17, "N170–H171": 1.02, "Si159–Si161": 2.41}}, {"state": "saddle 1", "is": "a saddle", "energy_eV": 0.23, "lengths_Å": {"H171–Si161": 2.7, "Si159–N170": 1.95, "N170–H171": 1.02, "Si159–Si161": 2.83}, "angles_deg": {"N170–H171–Si161": 96, "Si159–Si161–H171": 53, "H171–N170–Si159": 109, "Si161–Si159–N170": 75}, "bonded_neighbours_Å": {"Si159": "N134 1.70, N164 1.72, N167 1.74, N170 1.95, Si161 2.83", "Si161": "Cl162 2.14, Cl160 2.15, Cl163 2.15, Si159 2.83", "N170": "H173 1.02, H171 1.02, H172 1.06, Si159 1.95", "H171": "N170 1.02"}, "bader_charges_e": {"Si159": 2.96, "Si161": 1.56, "N170": -1.52, "H171": 0.5}, "gap_eV": {"r²SCAN+rVV10": 3.93, "HSE06-D3(BJ)": 4.44}, "dipole_e_Å": -0.11}, {"state": "intermediate 2", "is": "a minimum", "energy_eV": -0.24, "lengths_Å": {"H171–Si161": 2.43, "Si159–N170": 1.85, "N170–H171": 1.04, "Si159–Si161": 3.79}}, {"state": "intermediate 3", "is": "a minimum", "energy_eV": -0.28, "lengths_Å": {"H171–Si161": 2.35, "Si159–N170": 1.85, "N170–H171": 1.05, "Si159–Si161": 3.83}}, {"state": "saddle 2", "is": "a saddle", "energy_eV": -0.03, "lengths_Å": {"H171–Si161": 1.79, "Si159–N170": 1.79, "N170–H171": 1.36, "Si159–Si161": 3.93}, "angles_deg": {"N170–H171–Si161": 161, "Si159–Si161–H171": 28, "H171–N170–Si159": 104, "Si161–Si159–N170": 50}, "imaginary_wavenumber_per_cm": 986, "bonded_neighbours_Å": {"Si159": "N164 1.70, N167 1.70, N134 1.70, N170 1.79", "Si161": "H171 1.79, Cl160 2.09, Cl163 2.11, Cl162 2.12", "N170": "H173 1.02, H172 1.03, Si159 1.79", "H171": "Si161 1.79"}, "bader_charges_e": {"Si159": 3.11, "Si161": 1.86, "N170": -1.56, "H171": 0.19}, "gap_eV": {"r²SCAN+rVV10": 4.04, "HSE06-D3(BJ)": 4.64}, "dipole_e_Å": -0.17}, {"state": "the path's end", "is": "a minimum", "energy_eV": -0.97, "lengths_Å": {"H171–Si161": 1.47, "Si159–N170": 1.69, "N170–H171": 2.9, "Si159–Si161": 3.31}, "bonded_neighbours_Å": {"Si159": "N170 1.69, N134 1.69, N164 1.71, N167 1.83", "Si161": "H171 1.47, N167 2.04, Cl160 2.09, Cl162 2.11, Cl163 2.19", "N170": "H173 1.01, H172 1.03, Si159 1.69", "H171": "Si161 1.47"}, "bader_charges_e": {"Si159": 3.1, "Si161": 2.81, "N170": -1.76, "H171": -0.61}, "gap_eV": {"r²SCAN+rVV10": 3.8, "HSE06-D3(BJ)": 4.35}, "dipole_e_Å": 0.18, "other_bonds_since_the_reactants": "Si161–N167 formed"}, {"state": "the surface after the step", "is": "a minimum", "lengths_Å": {"Si159–N170": 1.71}, "bonded_neighbours_Å": {"Si159": "N134 1.71, N170 1.71, N167 1.73, N164 1.74", "N170": "H173 1.01, H172 1.02, Si159 1.71"}, "bader_charges_e": {"Si159": 3.1, "N170": -1.7}, "gap_eV": {"r²SCAN+rVV10": 3.68, "HSE06-D3(BJ)": 4.14}, "band_edges_from_the_vacuum_eV": {"r²SCAN+rVV10": {"highest_filled": -4.38, "lowest_empty": -0.7}, "HSE06-D3(BJ)": {"highest_filled": -5.0, "lowest_empty": -0.86}}, "dipole_e_Å": 0.64}, {"state": "the leaving gas", "is": "a molecule of SiHCl₃", "lengths_Å": {"H171–Si161": 1.47}, "stiff_vibrations_per_cm": [2302], "bonded_neighbours_Å": {"Si161": "H171 1.47, Cl160 2.03, Cl163 2.03, Cl162 2.03", "H171": "Si161 1.47"}, "bader_charges_e": {"Si161": 2.84, "H171": -0.61}, "homo_lumo_gap_eV": {"r²SCAN+rVV10": 7.49, "HSE06-D3(BJ)": 8.24}}]}, "structures": {"about": "Positions in Å of the reacting groups and the atoms that hold them, with the vacuum along +z. The slab is periodic in its plane, so two bonded atoms may be printed a cell apart. The minima and saddles are r²SCAN+rVV10's.", "the path's start": "N134 2.01 8.90 14.42; Si159 1.83 9.21 16.08; Cl160 2.98 8.19 19.28; Si161 3.05 7.58 17.30; Cl162 2.21 5.67 17.32; Cl163 5.05 7.26 16.89; N164 2.39 10.73 16.62; N167 0.21 9.05 16.63; N170 5.42 10.80 17.15; H171 5.68 9.82 17.15; H172 5.99 11.25 16.44; H173 5.70 11.18 18.05", "saddle 1": "N134 2.05 8.93 14.41; Si159 2.12 9.27 16.07; Cl160 3.60 7.95 19.04; Si161 3.63 7.09 17.07; Cl162 2.59 5.25 17.42; Cl163 5.69 6.46 17.03; N164 1.56 10.80 16.65; N167 0.88 8.31 16.84; N170 3.94 9.93 16.18; H171 4.58 9.25 15.76; H172 4.08 10.85 15.67; H173 4.23 10.04 17.16", "saddle 2": "N134 1.95 8.93 14.44; Si159 1.85 9.42 16.07; Cl160 5.11 8.01 19.43; Si161 4.87 7.34 17.46; Cl162 3.68 5.60 17.72; Cl163 6.75 6.49 17.00; N164 0.84 10.70 16.55; N167 1.37 8.07 16.99; N170 3.51 9.95 16.48; H171 4.19 8.79 16.66; H172 3.95 10.59 15.80; H173 3.57 10.40 17.39", "the path's end": "N134 1.96 8.93 14.44; Si159 2.29 9.43 16.02; Cl160 4.57 8.09 18.78; Si161 4.19 6.93 17.08; Cl162 3.13 5.17 17.57; Cl163 6.15 5.97 17.09; N164 1.00 10.40 16.60; N167 2.37 7.86 16.95; N170 3.78 10.16 16.33; H171 4.38 7.39 15.70; H172 4.09 10.97 15.80; H173 4.27 10.03 17.20"}, "run_times": ["search for the lowest product with the learned potential PET-MAD and D3(BJ), 4 runs (167 to 173 atoms): 750 to 1,294 s each on 16 vCPUs (AMD EPYC).", "first guesses at the step's saddles with the learned potential PET-MAD and D3(BJ), 4 runs (167 to 173 atoms): 617 to 1,108 s each on 16 vCPUs (AMD EPYC, Intel Xeon).", "relaxations with a learned potential, and not DFT, 5 runs (165 to 173 atoms): 33 to 41 s each on one shared H100.", "checks of the proposed structures with the learned potential PET-MAD and D3(BJ), 5 runs (167 to 173 atoms): 63 to 619 s each on 8 vCPUs (AMD EPYC, Intel Xeon).", "search for the step's paths with the learned potential PET-MAD and D3(BJ) (173 atoms): 12,340 s on 16 vCPUs (Intel Xeon).", "searches for saddles and their ends with a learned potential, and not DFT, 3 runs (173 atoms): 16 to 468 s each on one shared H100.", "single points of a molecule or a capped cluster in HSE06-D3(BJ), ωB97M-V, r²SCAN+rVV10, in a triple-zeta basis, in PySCF, 8 runs (4 to 18 atoms): 7 to 157 s each on 8 vCPUs (AMD EPYC, Intel Xeon).", "CCSD(T) of a molecule or a capped cluster in a triple-zeta basis, with MP2 in a quadruple-zeta one, in PySCF, 5 runs (14 to 18 atoms): 310 to 1,015 s each on 16 vCPUs (AMD EPYC, Intel Xeon).", "CCSD(T) of a molecule or a capped cluster in a triple-zeta basis, with MP2 in a quadruple-zeta one, in PySCF, 3 runs (4 to 13 atoms): 7 to 65 s each on 8 vCPUs (AMD EPYC, Intel Xeon)."]}